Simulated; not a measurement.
{"formula": "BiCuIrO6", "space_group": "Pc", "property": "refractive index and optical absorption", "method": {"name": "r²SCAN by independent particles, moved to HSE06's gap, without excitons, local fields, phonons or spin–orbit coupling", "program": "dft", "known_error": "We have no test on magnets, and in our tests on 54 other crystals with direct gaps over 1.2 eV, it missed the refractive index measured below the gap by 3% on average."}, "notes": ["Spin–orbit coupling, which is left out, may change the gap and this spectrum.", "The onsets share the error of HSE06's gap. In our tests on 44 magnetic insulators of 3d metals, HSE06 missed the measured gap, mostly an edge of absorption, by 0.7 eV on average, and was usually too wide.", "The remaining notes are on the crystal's structure and ground state.", "r²SCAN binds monovalent Cu in oxides too weakly against divalent Cu and the metal, by about 0.1 eV for each Cu atom in our test against measurement. So it makes Cu₂O unstable against CuO and Cu, though the real one is stable.", "The ground state's band edges weren't searched for again with spin–orbit coupling, so its gap with that may be too wide. The ground state's two gaps alone don't show whether spin–orbit coupling has inverted the bands.", "The magnetic orders were compared without spin–orbit coupling, which is strong on Ir, and can change which is lowest.", "r²SCAN can choose the wrong magnetic order, or give one to a crystal that really has none."], "caution": "Some of these results are doubtful; see the notes after them.", "structure": {"cell": {"a": 4.66, "b": 4.646, "c": 10.649, "beta": 114.87}, "sites": [["Bi", "2a", 0, 0.2425, 0], ["Cu", "2a", 0.3293, 0.2516, 0.3308], ["Ir", "2a", 0.6625, 0.26, 0.6686], ["O", "2a", 0.0014, 0.4576, 0.82], ["O", "2a", 0.3199, 0.0828, 0.5014], ["O", "2a", 0.366, 0.4514, 0.1745], ["O", "2a", 0.6209, 0.0515, 0.8204], ["O", "2a", 0.6727, 0.455, 0.5073], ["O", "2a", 0.9544, 0.0221, 0.1684]], "relaxed_in": "r²SCAN", "starting_structure": "a calculated one from the Alexandria database"}, "values": {"refractive_index_at_long_wavelengths": 3.82, "electronic_permittivity": 14.6, "refractive_index_at_589_nm": 3.13, "refractive_index_at_589_nm_by_polarisation": {"nearly perpendicular to the bc plane": 2.42, "along b": 3.16, "at 3° from c": 3.76}, "birefringence_at_long_wavelengths": 0.419, "birefringence_at_589_nm": 1.336, "abbe_number": null, "onset_of_direct_absorption_at_1_per_μm_eV": 1.31, "onset_above_band_gap_eV": 0.14, "onset_of_direct_absorption_at_10_per_μm_eV": 1.35, "direct_absorption_at_589_nm_per_μm": 43, "efficiency_of_an_ideal_solar_cell_0.5_μm_thick_by_direct_absorption_percent": 28.5}, "ground_state": {"method": "r²SCAN", "program": "dft", "energy_above_hull_meV_per_atom": 54, "magnetic_order": "antiferromagnetic"}, "notes_on_the_results": {"notes": ["Every transition is moved up by 1.09 eV, which makes the least direct gap 1.30 eV, as in HSE06. The band gap in HSE06 is 1.17 eV, and without phonons nothing is absorbed between the two.", "The transition across r²SCAN's least direct gap is forbidden or nearly so: its Kane energy 2|p|²/m is under 0.01 eV. The first transition at that point whose mean Kane energy is 1 eV or more lies 1.72 eV higher. But absorption is strong just above that gap, so the transition across the least direct gap doesn't describe the edge.", "The polarisations' onsets lie close together: their spread, from where one reaches 1 per μm to where all do, is 0.02 eV.", "Up to 8 eV, the mean ε₂, smoothed by 0.1 eV, has a peak of 21 at 1.6 eV.", "Light of 589 nm lies above the direct gap, so the index there is the real part of a complex one, which we haven't tested and which can change fast with the wavelength. The mean index doesn't rise from 656 nm to 486, where it is 3.82 and 3.08, so it has no Abbe number.", "Sunlight (AM1.5G) offers 41.6 mA/cm² above the band gap of 1.17 eV, of which a film 500 nm thick on a mirror, with no reflection at its front, absorbs 35.7 by direct transitions. With only the radiative loss of a perfect absorber with that gap, a film's efficiency would be 28.5%. That is as uncertain as the absorption near the edge.", "The shift exceeds the gap that it corrects, so the strength of the absorption near the edge is uncertain. Where that absorption is strong, the index is uncertain too, even at long wavelengths. In a magnet one shift for all transitions is crude, and those within an ion's own shell, which colour many such crystals, are missing. With Bi, spin–orbit coupling could lower the edge by anything from almost nothing to about 1.2 eV, and no value from this spectrum is corrected for that. If p, d or f levels of Bi and Ir form a band edge, spin–orbit coupling mixes them, which can brighten a weak or forbidden transition, though not one that parity forbids.", "HSE06 can hold up moments and open a false gap in a compound of a 4d or 5d metal that is really a metal, as many ruthenates and molybdates are.", "The remaining notes are on the crystal's structure and ground state.", "The crystal's relaxation began in space group P4_2nm with 18 atoms in the primitive cell, and didn't keep that symmetry.", "Against the structure on which the magnetic orders were first compared, the lowest one's relaxation strains the crystal by up to 1.3% and shifts atoms by up to 0.14 Å.", "Without a U, the gap in r²SCAN of a compound with moments on an open d shell can be several times too narrow."]}, "run_times": {"this_property": ["HSE06 single point with band energies (36 atoms, 20 k-points, bands at 10 k-points, spin-polarised): 2.0 min on 32 vCPUs (Intel Xeon).", "r²SCAN single point with independent-particle optics (36 atoms, 256 k-points, 290 bands, k·p interpolation between the k-points, spin-polarised): 11 min on 16 vCPUs (Intel Xeon).", "r²SCAN single point with independent-particle optics (36 atoms, 256 k-points, 1 k-point for the optics, 61 empty bands, spin-polarised): 7.8 min on 16 vCPUs (Intel Xeon).", "Together these used 6.0 vCPU-hours."]}}